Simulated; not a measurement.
{"formula": "Y4Ti3GeO14", "space_group": "R-3m", "property": "point defect", "of": {"defect": "Ge vacancy"}, "method": {"name": "HSE06 supercell at one k-point, with the atoms held where r²SCAN left them after a search in PBEsol, and corrected for its size", "program": "VASP 6.6.1, with our DFT code for the band gap and the permittivities, and pydefect 0.10.1 for the correction"}, "notes": ["Charges from +4 to −4 were calculated, in a supercell of 88 atoms whose images lie 10.1 Å apart. There, at one mean-value k-point, away from Γ, VASP relaxed 69 defect structures with PBEsol, and then, with r²SCAN, the best at each charge that the defect held. A relaxation stops, often at its first step in the second functional, once it is predicted to gain under 4 meV more in the first or 8 meV in the second, and that gain is counted. One that runs out of steps may have up to 50 meV left. The size correction (after Kumagai and Oba) uses a static permittivity of 42 to 103 by axis.", "Only the nearest neighbours are listed, so longer bonds may be left out.", "In such a compound of Ti, HSE06's gap may be too wide as well as too narrow, and the levels' depths err with it.", "The remaining notes are on the crystal's structure and ground state.", "In a wide-gap oxide of Ti, V, Nb, Ta, Mo or W, the gap in r²SCAN is typically 0 to 15% below the measured edge of absorption, by our tests."], "caution": "Some of these results are doubtful; see the notes after them.", "structure": {"cell": {"a": 7.116, "c": 17.373}, "sites": [["Y", "3a", 0, 0, 0], ["Y", "9d", 0.5, 0, 0.5], ["Ti", "9e", 0.5, 0, 0], ["Ge", "3b", 0, 0, 0.5], ["O", "6c", 0, 0, 0.1255], ["O", "18h", 0.132, 0.868, 0.4435], ["O", "18h", 0.1362, 0.8638, 0.6949]], "relaxed_in": "r²SCAN", "starting_structure": "a guess, made by putting other elements into another crystal's structure, and relaxing or resizing it with learned potentials"}, "values": {"host_band_gap_eV": 4.49, "stable_charges": null, "transition_levels": [{"charges": "+4/+1", "above_valence_band_eV": null, "below_conduction_band_eV": null}, {"charges": "+1/0", "above_valence_band_eV": 1.53, "below_conduction_band_eV": 2.96}, {"charges": "0/-4", "above_valence_band_eV": 1.82, "below_conduction_band_eV": 2.67}]}, "ground_state": {"method": "r²SCAN", "program": "our DFT code", "energy_above_hull_meV_per_atom": 6, "magnetic_order": "none"}, "notes_on_the_results": {"notes": ["VASP then ran HSE06 on ten of the defect's structures and on the perfect cell, with the atoms held. Those are the states that were stable in r²SCAN or might become so, and the hybrid hasn't tested any other charge. The valence-band top is the perfect cell's highest level, moved by r²SCAN's step from its k-point to the true top, and the gap of 4.5 eV is HSE06's by our DFT code.", "The study in r²SCAN has these doubts. The closed shell at a charge of +2 came out unstable beside a stable open one, from whose structure it wasn't started. So a lower form or spin of it may have been missed, and its energy and levels aren't settled. With the Fermi level at the valence-band top, Ti on Ge's site and a distant vacancy of Ti together may cost less, so there this vacancy may turn into such a pair. The hybrid ran only on its structures, so a level beside a charge of +2 isn't settled here either.", "A hybrid can put a charge's structures and spins in another order than r²SCAN does, and tends to favour bonds between anions. So any other one that r²SCAN had relaxed was to be repeated too, if by r²SCAN's differences of energy it would come within 0.2 eV of being stable in HSE06, or within 0.8 eV where it has more such bonds than r²SCAN's choice. That added three runs, at a charge of +4 and +2. For the charge of +2, a state with one more such bond lies 0.13 eV below the first one that HSE06 ran, and takes its place. r²SCAN had put it about as low as its own choice.", "As the Fermi level rises through the gap, the defect's charge seems to go from +4 to +1, then 0, then −4. (+4/+1) isn't settled, and came out 1.33 eV above the valence-band top and 3.16 eV below the conduction-band bottom. It takes more than one electron at once (negative U), and there the charge +3 lies 0.15 eV higher and +2 lies 0.10 eV higher. (+1/0) lies 1.53 eV above the valence-band top and 2.96 eV below the conduction-band bottom. (0/−4) lies 1.82 eV above the valence-band top and 2.67 eV below the conduction-band bottom.", "At a charge of −4, its 6 nearest O (at first 1.90 Å away) move about 0.25 Å outwards. At a charge of 0, one O atom nearby moves 1.7 Å, into the empty site, and then has 2 O at 1.44 Å. At a charge of +1, with one unpaired electron and 91% of the atoms' spin on three O, one O atom nearby moves 1.7 Å, into the empty site, and then has 2 O at 1.35 Å. At a charge of +4, one O atom nearby moves 1.1 Å towards the site, and then has 2 O at 1.46 Å, while one other O atom moves 1.1 Å, and 6 atoms have between them formed 4 O–O bonds of 1.44 to 1.48 Å.", "At a charge of +3, HSE06 leaves a force of 1.5 eV/Å, net of any in the perfect cell, on an atom of a localised state that misses being stable by 0.15 eV, so that state might gain up to some tenths of an eV by relaxing.", "Where this defect's charge is +4, +3, +2 or +1, an atom has left its site, or a carrier lies some way off, so the defect has no clear centre. The size correction's point charge is then put at whichever of several places, among the defect's parts, makes the correction largest. One point charge describes so extended a defect only roughly, so those energies and their levels are less sure.", "At a charge of −2 at least one starting structure didn't settle, or rearranged the whole cell, and is left out. At a charge of −2 or above, the vacancy's holes can bond the anions around it in many ways. So further starting structures brought those anions together, or moved one towards the empty site. The most promising new structures, if any, were also relaxed in r²SCAN, and count where it finds them clearly lower. A still lower one isn't ruled out.", "Separate calculations, on this crystal or similar ones, suggest that, at a charge of −3 or −4, the vacancy may have a lower structure than this search found, in which an atom of another element has left its own site for the empty one. So the values that this is estimated to change most aren't given, and others may be off by some tenths of an eV. The other values and notes are for the structures that were found, which may persist behind a barrier that wasn't calculated."], "on_the_method": {"known_error": "This sort of defect wasn't checked systematically, but donors' levels deeper than 0.1 eV were 0.3 eV from measured ones on average, and anion vacancies' 0.5 eV."}}, "run_times": {"this_property": ["Our DFT code, r²SCAN single point (22 atoms, 50 k-points): 5 s on 4 vCPUs (AMD EPYC).", "Our DFT code, HSE06 single point with band energies (22 atoms, 3×3×3 k-mesh, bands at 2 k-points): 47 s on 16 vCPUs (AMD EPYC).", "Our DFT code, r²SCAN single point with band energies (22 atoms, 4×4×4 k-mesh, bands at 4 k-points): 7 s on 4 vCPUs (AMD EPYC).", "Our DFT code, r²SCAN DFPT Γ-point phonons, permittivity and Born charges with their ground state (22 atoms, 50 k-points, further k-points of its own for the field's response): 40 s on 16 vCPUs (AMD EPYC).", "pydefect, finite-size charge corrections, 86 runs: 2 to 11 s each on 4 vCPUs, summing to 3.8 min.", "Its runs, timed or not, include those on the perfect crystal, and the semilocal search for the defect's structures."]}}